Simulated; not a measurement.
{"formula": "Sr2LaPtO6", "space_group": "P2_1/c", "property": "electronic permittivity and Born charges", "method": {"name": "HSE06 perturbation theory, with the ions held, on the structure from r²SCAN, in its magnetic order", "program": "dft", "known_error": "In our tests of HSE06 on 15 magnetic insulators, beside four in which it gave no value or didn't finish, the electronic permittivity was typically 6% from the measured one, and no crystal's mean error was much over 10%, except in two compounds of Eu, whose values were 20 and 51% too high, but no tested crystal had a moment on a 4d or 5d metal."}, "notes": ["HSE06, or a U, can also open a gap in a crystal that is really a metal, and an insulator's response then doesn't apply to it.", "The indices and the reflectance, at normal incidence, hold well below the gap and above the vibrations, and the polarisability is by Clausius and Mossotti's relation. A single permittivity is a mean over directions, and the single index and the reflectance follow from the mean electronic permittivity. The principal indices are listed lowest first, and the birefringence is their spread.", "Tensors have x along a and y in the plane of a and b, and a Born tensor is that of the atom at its site's listed position, with a row for each direction of the field. An element's sites are numbered in the structure's order.", "The structure's stability wasn't tested in HSE06.", "The remaining notes are on the crystal's structure and ground state.", "Without a U, r²SCAN can turn an insulating oxide or halide with moments into a metal.", "The magnetic orders were compared without spin–orbit coupling, which is strong on Pt, and can change which is lowest.", "r²SCAN can give a metal moments that are too large, or that the real one lacks, and can choose the wrong order."], "caution": "Some of these results are doubtful; see the notes after them.", "values": {"electronic_permittivity": 5.99, "refractive_index": 2.45, "principal_refractive_indices": [2.308, 2.413, 2.611], "birefringence": 0.302, "reflectance_below_the_gap": 0.176, "electronic_polarisability_Å3_per_formula_unit": 22.1, "electronic_permittivity_tensor": [[5.33, 0, -0.02], [0, 5.82, 0], [-0.02, 0, 6.82]], "born_charges_e": [{"site": "Sr", "mean": 2.51, "tensor": [[2.44, 0.21, -0.11], [-0.52, 2.6, 0.12], [0.08, 0.13, 2.49]]}, {"site": "La", "mean": 5.43, "tensor": [[5.16, 0, 0.98], [0.91, 5.28, 0.15], [-0.69, -0.03, 5.85]]}, {"site": "Pt", "mean": 5.27, "tensor": [[4.3, -1.6, 0.06], [-1.08, 5.16, 0.28], [0.57, 0.33, 6.34]]}, {"site": "O1", "mean": -2.76, "tensor": [[-1.68, 0.13, -0.5], [0.06, -1.62, 0.04], [-0.5, -0.04, -4.98]]}, {"site": "O2", "mean": -2.38, "tensor": [[-2.82, 1.31, 0.06], [1.26, -2.7, -0.07], [0.25, -0.07, -1.62]]}, {"site": "O3", "mean": -2.72, "tensor": [[-2.67, -1.73, 0.03], [-1.71, -3.5, 0.15], [0.22, 0.5, -1.98]]}]}, "structure": {"cell": {"a": 5.9, "b": 6.006, "c": 10.135, "beta": 124.49}, "sites": [["Sr", "4e", 0.2683, 0.0459, 0.7514], ["La", "2a", 0, 0, 0], ["Pt", "2d", 0.5, 0, 0.5], ["O", "4e", 0.1827, 0.0294, 0.2752], ["O", "4e", 0.2816, 0.6951, 0.0496], ["O", "4e", 0.3689, 0.2333, 0.0537]], "relaxed_in": "r²SCAN", "starting_structure": "a calculated one from the Alexandria database"}, "ground_state": {"method": "r²SCAN", "program": "dft", "energy_above_hull_meV_per_atom": 41, "magnetic_order": "ferromagnetic"}, "notes_on_the_results": {"notes": ["The crystal has no gap in r²SCAN, and a separate run found one of 1.02 eV in HSE06. That gap is without spin–orbit coupling, which could narrow or close it.", "Where the gap without exact exchange is narrow or closed, as it is here, HSE06's electronic permittivity can be far off.", "The remaining notes are on the crystal's structure and ground state.", "Spin–orbit coupling takes the ground state's largest spin moment from 0.35 to 0.21 μB."]}, "run_times": {"this_property": ["HSE06 single point (20 atoms, 36 k-points, spin-polarised): 64 s on 16 vCPUs (AMD EPYC).", "HSE06 DFPT permittivity and Born charges with their ground state (20 atoms, 36 k-points, further k-points of its own for the field's response, spin-polarised): 11 min on 32 vCPUs (AMD EPYC).", "Together these used 6.2 vCPU-hours."]}}